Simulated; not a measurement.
{"formula": "CaCoAs2O7", "space_group": "P2_1/c", "property": "orbital make-up of the electronic states", "method": {"name": "r²SCAN+U (U = 2.3 eV on Co), with Löwdin's projections of the states", "program": "our DFT code", "known_error": "In our tests on eleven compounds of Cr to Ni, VASP's U, which acts on other orbitals than our DFT code's, gave the d states 1 to 9 points more of the valence edge, in one made the lowest empty state another band's, and moved the d states' centre up by up to 0.4 eV and the anion's p down by up to 0.6 in the five where those were compared, while another choice of orbitals often changes a share by 10 to 60% of itself."}, "notes": ["Our DFT code projects the states on free atoms' orbitals, made orthogonal by Löwdin's method, and our own script averages over energy, so counts and shares are approximate.", "A shell's centre is the mean energy of the middle 80% of its filled states, over all its element's atoms, and its marks are the means around their 10% and 90% points. Its count includes its share of the bonds, so a formally empty shell has one too.", "What a shell has below the lowest energy that is counted, as in the 2s bands of N, O and F, is left out, so its count can be short.", "Energies are from the valence-band top, and states are counted down to −12 eV, or −17 for As 4s. A shell may have gaps between its marks, so its centre is a mean and needn't be a level. Weight in a distant band can pull a mark far out, and the centre too.", "The U lowers the filled states of the shell that it acts on and raises the empty ones, so these figures depend on its size.", "The shares of the highest filled and the lowest empty state are means over any states that are degenerate with them. Those within 0.3 eV can differ, since a flatter band nearby can outweigh that state.", "The empty d shell of Ca is projected on for the shares, and not for the counts.", "The d shell of Ca is wide enough to take in part of the neighbours' states, so its weight in the filled states can be too high.", "The remaining notes are on the crystal's structure and ground state.", "In our tests on oxides, the gap in r²SCAN with a U missed measured ones by 0.5 eV on average, and was about as often too wide as too narrow.", "r²SCAN+U can choose the wrong magnetic order, or give one to a crystal that really has none."], "caution": "Some of these results are doubtful; see the notes after them.", "values": {"filled_shells": {"Co 3d": {"electrons_per_atom": 7.2, "centre_eV": -2.29, "lower_mark_eV": -5.0, "upper_mark_eV": -0.1}, "As 4s": {"electrons_per_atom": 0.5, "centre_eV": -9.34, "lower_mark_eV": -10.4, "upper_mark_eV": -6.8}, "As 4p": {"electrons_per_atom": 1.2, "centre_eV": -5.45, "lower_mark_eV": -7.5, "upper_mark_eV": -3.0}, "O 2p": {"electrons_per_atom": 5.1, "centre_eV": -3.18, "lower_mark_eV": -6.7, "upper_mark_eV": -1.3}}, "shares_within_0.3_eV_of_the_valence_band_top_percent": {"Co 3d": 69, "O 2p": 29, "As 4p": 1, "the rest": 2}, "shares_within_0.3_eV_of_the_conduction_band_bottom_percent": {"As 4s": 21, "O 2p": 19, "Co 3d": 5, "As 4p": 2, "the rest": 53}, "shares_of_the_highest_filled_state_percent": {"Co 3d": 70, "O 2p": 29, "the rest": 1}, "shares_of_the_lowest_empty_state_percent": {"As 4s": 21, "O 2p": 17, "Co 3d": 2, "As 4p": 1, "the rest": 59}}, "structure": {"cell": {"a": 7.372, "b": 8.98, "c": 9.332, "beta": 111.06}, "sites": [["Ca", "4e", 0.2424, 0.0637, 0.0541], ["Co", "4e", 0.3024, 0.0504, 0.6908], ["As", "4e", 0.0847, 0.7361, 0.7735], ["As", "4e", 0.4902, 0.7013, 0.0512], ["O", "4e", 0.0767, 0.6368, 0.6201], ["O", "4e", 0.1244, 0.2311, 0.6954], ["O", "4e", 0.1649, 0.5874, 0.2882], ["O", "4e", 0.2562, 0.6439, 0.9343], ["O", "4e", 0.3515, 0.1884, 0.5388], ["O", "4e", 0.4772, 0.0856, 0.3021], ["O", "4e", 0.4965, 0.6184, 0.5981]], "relaxed_in": "r²SCAN+U (U = 2.3 eV on Co)", "starting_structure": "a calculated one from the Materials Project"}, "ground_state": {"method": "r²SCAN+U", "program": "our DFT code", "energy_above_hull_meV_per_atom": 11, "magnetic_order": "antiferromagnetic"}, "notes_on_the_results": {"notes": ["The rest of the states lies in shells that aren't named, such as most elements' outer s, or in no orbital, as between the atoms. At the conduction-band bottom it is so large that the named shells are a poor description. Most metals' empty p shells aren't projected on, so their neighbours' counts and shares take in part of that weight.", "The remaining notes are on the crystal's structure and ground state.", "The electrons with a U may settle in several states, and this is the lowest that a search found in this cell."]}, "run_times": {"this_property": ["Our DFT code, r²SCAN+U single point with density of states, 2 runs (44 atoms, 36 k-points, 392-point k-mesh for the density of states, spin-polarised): 10 to 11 min each on 16 vCPUs (AMD EPYC).", "Of these, the runs added for the analysis of the shells (methods run: r²SCAN+U) used 2.9 vCPU-hours.", "Of these, the runs added for the analysis of the band edges (methods run: r²SCAN+U) used 2.8 vCPU-hours.", "A calculation may also rest on runs that weren't added for it."]}}